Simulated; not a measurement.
{"formula": "BaSrPtO3", "space_group": "C2/m", "property": "phonon spectrum", "method": {"name": "harmonic phonons by finite displacements in r²SCAN", "program": "The DFT code for the forces and phonopy 4.13 for the interpolation, with our own scripts for the force constants and sums", "known_error": "In our tests of r²SCAN on insulators without moments, the highest optical frequency at Γ, without any longitudinal shift, was typically 1.3% from the measured one (91 crystals) and the entropy at 298 K 1.2% (62), with nine in ten within about 6 and 4%, but one soft polar mode was 30% too low."}, "notes": ["The force constants are from frozen waves at 6 distinct wavevectors, on a superlattice that is at least 8 Å across.", "The LO–TO splitting is from Born charges and ε∞ found by perturbation theory with r²SCAN.", "The optical frequencies at Γ are without the shift of the longitudinal modes.", "On a superlattice under 10 Å across the displacements may be off by 5% or more, since it has few of the long waves on which they rest.", "The sums over the modes are given whether or not the crystal survives to each temperature, and leave out anharmonicity and thermal expansion.", "An instability between the calculated wavevectors could be missed, as could a weak one to a uniform strain.", "The Debye temperature is that of a Debye spectrum with the same mean frequency, and can lie far from the usual one, which rests on the sound waves.", "The dispersion's lines are in the reciprocal axes of the conventional cell, and run from Γ up to the wave that doubles the primitive cell. A point with * is interpolated, which is least sure for the lowest branches, and can make a real mode imaginary. At ζ = 0 the longitudinal modes have their shift for that direction. On a superlattice under 10 Å across, a low mode with * can be off by half or more, as one was in our test of HfVGe.", "Wavevectors q are in the reciprocal axes of the conventional cell.", "The values leave out spin–orbit coupling."], "caution": "The crystal's structure or ground state is in some doubt; see the notes after the results.", "structure": {"cell": {"a": 13.577, "b": 4.006, "c": 7.556, "beta": 106.12}, "sites": [["Ba", "4i", 0.1444, 0, 0.0743], ["Sr", "4i", 0.148, 0, 0.5717], ["Pt", "4i", 0.4995, 0, 0.7456], ["O", "4i", 0.0007, 0, 0.712], ["O", "4i", 0.3406, 0, 0.6602], ["O", "4i", 0.3425, 0, 0.1814]], "relaxed_in": "r²SCAN", "starting_structure": "a calculated one from the Alexandria database"}, "values": {"has_imaginary_modes": false, "highest_frequency_cm-1": 722, "optical_frequencies_at_gamma_cm-1": [77, 78, 83, 87, 90, 102, 103, 106, 107, 110, 123, 142, 162, 176, 181, 188, 226, 245, 250, 253, 268, 297, 302, 305, 310, 329, 346, 452, 483, 545, 550, 594, 596], "highest_longitudinal_frequency_at_gamma_cm-1": 692, "frequencies_at_zone_boundary_cm-1": {"q = (1/2, 1/2, 0)": [27, 43, 45, 88, 97, 101, 102, 105, 110, 115, 123, 126, 128, 141, 153, 158, 175, 181, 184, 198, 208, 226, 251, 273, 278, 286, 287, 332, 359, 376, 473, 491, 539, 544, 719, 722], "q = (1/2, 1/2, 1/2)": [36, 52, 61, 90, 97, 99, 104, 105, 108, 114, 119, 123, 136, 144, 153, 153, 175, 177, 181, 197, 201, 232, 266, 269, 272, 290, 315, 321, 357, 361, 480, 484, 541, 542, 720, 721], "q = (0, 0, 1/2)": [44, 51, 52, 52, 77, 83, 85, 97, 97, 102, 104, 113, 129, 137, 149, 151, 163, 181, 224, 225, 249, 254, 259, 275, 287, 303, 317, 318, 347, 352, 476, 480, 544, 551, 594, 596], "q = (1, 0, 0)": [50, 56, 64, 68, 77, 79, 87, 88, 101, 102, 107, 115, 116, 125, 131, 156, 169, 177, 177, 227, 236, 257, 268, 269, 294, 304, 310, 312, 329, 345, 481, 542, 546, 586, 594, 596], "q = (1, 0, 1/2)": [56, 65, 70, 71, 77, 84, 87, 92, 102, 109, 109, 110, 119, 124, 139, 143, 164, 174, 221, 228, 252, 252, 253, 284, 289, 302, 319, 319, 322, 327, 505, 525, 552, 558, 594, 596]}, "dispersion_cm-1": {"(ζ, 0, 0)": {"ζ = 0": [0, 0, 0, 77, 78, 83, 87, 90, 102, 103, 107, 108, 111, 123, 157, 162, 176, 181, 188, 226, 245, 250, 268, 271, 298, 303, 305, 310, 329, 346, 483, 543, 550, 594, 594, 596], "ζ = 1/2*": [28, 32, 66, 78, 79, 80, 88, 90, 91, 91, 106, 112, 113, 130, 141, 161, 172, 177, 188, 226, 240, 254, 268, 270, 295, 299, 309, 310, 329, 352, 478, 545, 547, 590, 594, 596], "ζ = 1": [50, 56, 64, 68, 77, 79, 87, 88, 101, 102, 107, 115, 116, 125, 131, 156, 169, 177, 177, 227, 236, 257, 268, 269, 294, 304, 310, 312, 329, 345, 481, 542, 546, 586, 594, 596]}, "(0, ζ, 0)": {"ζ = 0": [0, 0, 0, 77, 78, 83, 87, 90, 102, 103, 106, 110, 123, 141, 142, 162, 176, 181, 188, 226, 245, 250, 253, 268, 297, 302, 310, 329, 332, 346, 452, 483, 545, 550, 594, 692], "ζ = 1/2*": [31, 42, 45, 92, 97, 99, 103, 107, 110, 116, 118, 126, 127, 146, 148, 155, 179, 180, 185, 201, 209, 223, 253, 266, 278, 286, 293, 331, 353, 383, 474, 489, 539, 545, 719, 722], "ζ = 1": [50, 56, 64, 68, 77, 79, 87, 88, 101, 102, 107, 115, 116, 125, 131, 156, 169, 177, 177, 227, 236, 257, 268, 269, 294, 304, 310, 312, 329, 345, 481, 542, 546, 586, 594, 596]}, "(0, 0, ζ)": {"ζ = 0": [0, 0, 0, 77, 78, 83, 87, 90, 102, 103, 107, 107, 123, 136, 145, 162, 176, 181, 188, 226, 245, 253, 268, 276, 299, 305, 310, 329, 345, 346, 471, 483, 545, 550, 594, 596], "ζ = 1/4*": [25, 27, 46, 67, 70, 84, 93, 95, 98, 100, 107, 111, 126, 135, 146, 159, 170, 185, 201, 226, 248, 251, 265, 278, 292, 307, 309, 326, 345, 350, 473, 482, 545, 551, 594, 596], "ζ = 1/2": [44, 51, 52, 52, 77, 83, 85, 97, 97, 102, 104, 113, 129, 137, 149, 151, 163, 181, 224, 225, 249, 254, 259, 275, 287, 303, 317, 318, 347, 352, 476, 480, 544, 551, 594, 596]}}, "density_of_states": {"bin_width_cm-1": 40, "percent_of_modes": [1, 8, 22, 13, 9, 5, 8, 9, 6, 1, 0, 2, 3, 6, 1, 1, 1, 2, 0]}, "mean_frequency_cm-1": 242, "mean_frequency_by_element_cm-1": {"Ba": 110, "Sr": 138, "Pt": 144, "O": 353}, "debye_temperature_of_the_mean_frequency_K": 464, "widest_gap_cm-1": 69, "branch_groups": [{"branches": 30, "range_cm-1": [0, 383], "kinetic_energy_percent": {"O": 41, "Ba": 20, "Sr": 20, "Pt": 19}}, {"branches": 6, "range_cm-1": [452, 722], "kinetic_energy_percent": {"O": 95}}], "zero_point_energy_meV_per_atom": 45.0, "vibrational_free_energy_meV_per_atom": {"50 K": 45, "100 K": 41, "200 K": 25, "298 K": 0, "600 K": -118, "1000 K": -333}, "vibrational_entropy_J_per_K_mol_atoms": {"50 K": 3.1, "100 K": 9.6, "200 K": 20.8, "298 K": 28.9, "600 K": 45.0, "1000 K": 57.4}, "isochoric_heat_capacity_J_per_K_mol_atoms": {"50 K": 6.2, "100 K": 12.8, "200 K": 19.1, "298 K": 21.6, "600 K": 24.0, "1000 K": 24.6}, "isochoric_specific_heat_at_298_K_J_per_g_K": 0.277, "mean_on_site_force_constant_N_per_m": {"Ba": 109, "Sr": 116, "Pt": 358, "O": 144}, "rms_displacement_along_one_axis_at_298_K_Å": {"Ba": 0.08, "Sr": 0.091, "Pt": 0.064, "O": 0.116}, "rms_displacement_along_one_axis_at_0_K_Å": {"Ba": 0.035, "Sr": 0.041, "Pt": 0.028, "O": 0.065}, "rms_displacement_by_axis_at_298_K_Å": {"Ba": {"a": 0.074, "b": 0.081, "c": 0.084}, "Sr": {"a": 0.088, "b": 0.089, "c": 0.096}, "Pt": {"a": 0.06, "b": 0.058, "c": 0.073}, "O": {"a": 0.131, "b": 0.093, "c": 0.115}}}, "ground_state": {"method": "r²SCAN", "program": "dft", "energy_above_hull_meV_per_atom": 6, "magnetic_order": "none"}, "notes_on_the_results": {"notes": ["The zone's boundary is listed only where a wave doubles the cell. The softest mode there has 56% of its kinetic energy on O and 35% on Sr. O moves furthest.", "The remaining notes are on the crystal's structure and ground state.", "In our tests on compounds of Rh, Ir, Pd, Pt or Au with oxygen or a halogen, so narrow a gap in r²SCAN was typically 45 to 65% narrower than HSE06's, which may itself be too wide."]}, "run_times": {"this_property": ["r²SCAN single point, 97 runs: from 11 s (12 atoms, 288 k-points) to 52 s (24 atoms, 144 k-points) on 16 vCPUs (AMD EPYC), summing to 51 min.", "r²SCAN DFPT permittivity and Born charges with their ground state (12 atoms, 120 k-points, 810-point k-mesh for the density and further k-points of its own for the field's response): 2.1 min on 16 vCPUs (AMD EPYC).", "phonopy, phonon spectrum and thermal properties from given force constants (12 atoms): 5 s on 4 vCPUs (AMD EPYC).", "phonopy, phonon density of states from given force constants (12 atoms): 3 s on 4 vCPUs (AMD EPYC).", "phonopy, phonon dispersion from given force constants (12 atoms): 2 s on 4 vCPUs (AMD EPYC).", "Together these used 14 vCPU-hours."]}}